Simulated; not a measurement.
{"formula": "CaAuInGa", "space_group": "Cmc2_1", "property": "optical response and colour of a metal", "method": {"name": "r²SCAN", "program": "dft", "known_error": "In our tests on 21 metals, its reflectance near 633 nm missed the measured one by 4 percentage points in the median, but by 19 to 28 in copper, TiN and AuAl₂, and in an earlier test by 38 in VN."}, "notes": ["The spectrum is that of independent particles, without local fields or spin–orbit coupling. The free electrons' damping isn't calculated, but taken as 0.1 eV. The transitions between bands are smeared by 0.1 eV, and their lifetimes, which would smooth peaks and dips, are left out.", "A reflectance is a flat surface's at normal incidence, and the colour is that of its mirror reflection in daylight. They and ε are means over polarisations. The film is free-standing and has that mean ε, and the sunlight is AM1.5G. The sphere is far smaller than the wavelength, and a value for a range is a mean over photon energy. The dip is the lowest clear local minimum from 390 to 750 nm, and its place is only rough.", "r²SCAN puts the filled d bands of Au too high, so any transitions from them begin too low, in a true metal by some tenths of an eV.", "The lowest plasmon is taken as the first energy at which ε₁ rises through zero with an ε₂ under 2, or under 5 if that zero is sharp. The strongest peak of energy loss can lie far higher. Over 8 eV ε₁ often grazes zero, so the plasmon can be many eV wide, and another zero could have counted. Its energy hasn't been tested against measurement."], "caution": "The crystal's structure or ground state is in some doubt; see the notes after the results.", "values": {"unscreened_plasma_energy_of_free_electrons_eV": 4.7, "least_unscreened_plasma_energy_over_polarisations_eV": 4.34, "polarisation_of_plasmon_and_onset": "along a", "lowest_plasmon_eV": 11.88, "interband_onset_eV": null, "reflectance_percent": {"450 nm": 59, "550 nm": 57, "633 nm": 56, "650 nm": 56}, "permittivity_at_633_nm": {"ε1": -2.6, "ε2": 20}, "dip_in_reflectance": {"wavelength_nm": 740, "reflectance_percent": 55}, "interband_ε2": {"0.5 eV": 34, "0.75 eV": 42, "1 eV": 33, "1.25 eV": 29, "1.5 eV": 24, "2 eV": 19, "3 eV": 16, "5 eV": 4.8}, "plasmonic_quality_−ε1/ε2_at_633_nm": 0.13, "colour_CIELAB": {"L*": 80, "a*": 0, "b*": -2, "C*": 2}, "sunlight_absorbed_by_an_opaque_piece_percent": 39, "daylight_through_a_10_nm_film_percent": 23, "width_of_hyperbolic_range_eV": 0.0, "absorption_of_a_small_sphere_in_water_um2_per_um3": {"400 to 700 nm": 13, "700 to 1350 nm": 5.9}, "mean_interband_ε2_from_800_to_2500_nm": 33}, "structure": {"cell": {"a": 4.546, "b": 10.613, "c": 7.164}, "sites": [["Ca", "4a", 0, 0.0851, 0], ["Au", "4a", 0, 0.2047, 0.4749], ["In", "4a", 0, 0.3804, 0.1792], ["Ga", "4a", 0, 0.357, 0.7839]], "relaxed_in": "r²SCAN", "starting_structure": "a calculated one from the Open Quantum Materials Database"}, "ground_state": {"method": "r²SCAN", "program": "dft", "energy_above_hull_meV_per_atom": 22, "magnetic_order": "none"}, "notes_on_the_results": {"notes": ["The free electrons' plasma energy is 4.70 eV (5.2 along a, 4.3 along b and 4.5 along c). The plasmon is given for light polarised along a, where the crystal conducts best. That polarisation's ε₁ first rises through zero at 1.51 eV, but with an ε₂ of 11 that is too damped to count as a plasmon. The lowest zero that is sharp, or has little loss, is the plasmon at 11.88 eV.", "Up to 8 eV, the mean ε₂ of the transitions between bands has a local peak of 43 at 0.7 eV. For light polarised along a, the ε₂ of the transitions between bands is already over 1 at 0.3 eV, the lowest energy that is looked at, so no onset is given. A clear window, in which it stays under 1 just above the plasmon, is looked for only where the plasmon lies under 5 eV.", "At 633 nm, by axis, ε is 7.9 + 13i along a, −8.3 + 25i along b and −7.4 + 21i along c. Depending on the polarisation, it reflects 41% along a, 64% along b and 62% along c, a contrast of 23 points.", "The absorption of a small sphere of it in water has no strong, clear peak between 0.5 and 5 eV, but rises to 107 μm² per μm³ by 5 eV. The sphere's plasmon needs ε₁ near −3.5 and a small ε₂.", "From 1.52 eV to 2.75 eV, ε₁ is negative for one polarisation and positive for another, and that is the widest of several such stretches. But to count as hyperbolic it has to be larger in size than ε₂ in both, and no such range is 0.05 eV wide. Within that stretch it comes nearest at 2.28 eV, where ε is 8.5 + 18i along a, −8.9 + 19i along b and −6.0 + 19i along c.", "The remaining notes are on the crystal's structure and ground state.", "Another structure of this formula, one from OQMD in space group C2/m, lies 21 meV per atom below the crystal."]}, "run_times": {"this_property": ["r²SCAN single point with independent-particle optics (8 atoms, 320 k-points, 80-point k-mesh for the optics, 116 bands, k·p interpolation between the k-points): 93 s on 4 vCPUs (AMD EPYC)."]}}